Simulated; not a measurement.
{"formula": "KTlB2Cl8", "space_group": "R-3", "property": "effective masses", "method": {"name": "r²SCAN+rVV10 without spin–orbit coupling or phonons, as the bare bands' conductivity masses, averaged over each edge's carriers at 300 K", "program": "The DFT code and BoltzTraP2 26.3.1"}, "notes": ["A carrier's mass is the harmonic mean over directions.", "The distance to the next band is the least at one k-point, among the states within 0.1 eV of the edge.", "Spin–orbit coupling on its heavy atoms can change the masses markedly.", "Coordinates of k are in the reciprocal axes of the conventional cell.", "The remaining notes are on the crystal's structure and ground state.", "Without spin–orbit coupling, the gap in r²SCAN+rVV10 of a halide of Tl or Pb is typically about 10% too narrow.", "With spin–orbit coupling a gap in r²SCAN+rVV10 is usually too narrow, so it needn't be nearer the real one than the gap without."], "caution": "Some of these results are doubtful; see the notes after them.", "values": {"electron_mass_mₑ": 3.2, "electron_masses_by_direction_mₑ": {"in the ab plane": 2.3, "along c": 15}, "electron_density_of_states_mass_mₑ": 11, "effective_density_of_conduction_states_at_300_K_per_cm3": 8.6e+20, "conduction_bottom_at": "near k = (0.03, 0.35, 0.72)", "distance_to_the_next_conduction_band_eV": 0.13, "hole_mass_mₑ": 6.8, "hole_masses_by_direction_mₑ": {"in the ab plane": 8.4, "along c": 4.9}, "hole_density_of_states_mass_mₑ": 13, "effective_density_of_valence_states_at_300_K_per_cm3": 1.2e+21, "valence_top_at": "zone-boundary point k = (0, 0.5, 1)", "distance_to_the_next_valence_band_eV": 0.0}, "structure": {"cell": {"a": 6.244, "c": 26.684}, "sites": [["K", "3a", 0, 0, 0], ["Tl", "3b", 0, 0, 0.5], ["B", "6c", 0, 0, 0.2413], ["Cl", "6c", 0, 0, 0.1722], ["Cl", "18f", 0.0247, 0.4274, 0.932]], "relaxed_in": "r²SCAN+rVV10", "starting_structure": "a calculated one from the Alexandria database"}, "ground_state": {"method": "r²SCAN+rVV10", "program": "dft", "energy_above_hull_meV_per_atom": 0, "magnetic_order": "none"}, "notes_on_the_results": {"notes": ["The conduction band comes within 0.02 eV of its bottom at the zone-boundary point k = (0, 0.5, 1) too."], "on_the_method": {"known_error": "We have no test on bands as narrow as its electrons' and holes', whose masses depend strongly on the functional, and whose real carriers often hop as small polarons."}}, "run_times": {"this_property": ["r²SCAN+rVV10 single point with band energies, 6 runs (12 atoms, 32 k-points): from 6 s (bands at 267 k-points) to 28 s (bands at 320 k-points) on 16 vCPUs, summing to 82 s.", "r²SCAN+rVV10 single point with band energies (12 atoms, 32 k-points, bands at 2 k-points): 13 s on 4 vCPUs (Intel Xeon).", "BoltzTraP2, band interpolation and Boltzmann transport (12 atoms, 10 bands, 699 irreducible k-points): 21 s on 4 vCPUs (AMD EPYC).", "Together these used 24 vCPU-minutes."]}}